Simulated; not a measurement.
{"material": "amorphous SiO₂/largely crystalline HfO₂ with an oxide layer of Hg, at 3.6×10¹⁴ cations/cm²", "family": "thinner and thicker dipole layers between amorphous silica and largely crystalline hafnia", "design": {"dopant": "Hg", "codopant": null, "share": 50, "cations": 4}, "added_cations_1e14_per_cm2": {"Hg": 3.63}, "method": "Learned potentials made this structure. NEP89 quenched the two films, and PET-MAD relaxed them, and then, with every mass set to 25 u, melted the middle of the stack at 5000 K, held it at 3200 K for 4.5 ps, cooled it to 1400 K in 9 ps and then to 100 K, and relaxed it. r²SCAN at 500 eV (PAW, Γ point, dipole correction) then relaxed it for up to 12 steps, towards 0.12 eV/Å. Atoms tagged 0 stayed where the potentials put them, and those tagged 2 moved as one body. The undoped stacks' and crystalline oxides' values were calculated beforehand in the DFT code, with the same PAW files. A threshold shift is the vacuum step of a blank, which is the same stack with a layer of HfO₂, less this stack's. The blank's layer has as many cations as this one. What HSE06 adds to the blank is taken from a blank with eight. No cell was tested for whether bonds still join the silica to the hafnia.", "check_against_measurements": "At this dose the method failed its check. With La, Al and Y, mean shifts from the blank were 0.165 V off, where predicting no shift gives 0.166, though the three came out in the measured order. From the stack with no layer, which wasn't the check's zero, they were 0.05 V off. The measured values were interpolated or scaled from other doses, and the other elements and quantities are unchecked at this one. No measured shift was compared for Hg.", "limits": "There is no silicon channel, gate metal or fixed charge, and the layer was put at the interface by hand. The potentials have no explicit long-range electrostatics. PET-MAD's energies favour large dipoles more than r²SCAN's do, so it probably exaggerates differences between layers. The slab's free faces can set its gap. The melt's height is fixed by an assumed volume for each oxide, which the added thickness mostly repeats.", "note": "This is one small glass. Its step scatters from glass to glass by 0.6 to 1.2 V, depending on the layer, so only the mean of many is a prediction. A state's shares are as the DFT code divides it among the atoms, and another division would give other shares.", "zero_of_the_shifts": "The blank only adds HfO₂ to HfO₂, which should shift nothing, yet its vacuum step lies 0.21 ± 0.05 V from that of the stack with no layer, for an unknown cause. So the zero of these shifts is unsure by about that much, and those from the blank were mostly more negative than the measured ones.", "threshold_shift_of_all_cells_V": {"mean": -0.625, "standard_error": 0.087, "cells": 96, "mean_from_the_stack_with_no_layer": -0.365}, "r2SCAN": {"vacuum_step_hafnia_less_silica_eV": -1.554, "slab_gap_eV": 3.164, "highest_filled_state_shares": {"Si": 0.01, "O": 0.93, "Hf": 0.04, "Hg": 0.02}, "lowest_empty_state_shares": {"Si": 0.02, "O": 0.5, "Hf": 0.08, "Hg": 0.4}, "threshold_shift_V": -0.309, "largest_force_left_eV_per_angstrom": 0.077, "dopants": {"Hg": {"effective_coordination_number": 2.02, "oxygen_bond_angstrom": 2.015, "share_of_its_oxygens_on_Si": 0.5, "share_of_its_oxygens_on_Hf": 0.75}}, "Si_O_Si_bridges": 41, "oxygens_on_one_Si": 14, "O_O_bonds": 0}, "structure_from_the_learned_potentials": {"cell_angstrom": [10.5, 10.5, 28.0], "elements": "Si O Si O O O O O O Si O O O O Si Si O Si O Si O O O O Si O Si Si O O Si O O Si Si Si O O O Si O Si O O O Si Si Si Si O O O O O O O O O O O Si Si O O Si O O Si O O O O Hf O O O O O O O O O O O Hf Hf Hf O Hf O O O O O Hf Hf O O Hf O Hf O O O Hf O O O O Hf Hf O O Hf O O O O Hf Hf O O Hf Hf O O Hf O O Hf O O O Hf Hf O O O Hf O Hf O Hf O Hg O O Hg Hg Hg O O", "tags": "11101010110010101110000110000110000010011010110111100110111000100001110011112122211211121222111221212222121122212221211121121112211112211221222211111111", "positions_angstrom": [[5.256, 8.323, 11.882], [10.166, 1.066, 10.263], [2.217, 1.89, 15.422], [9.895, 1.526, 6.251], [5.85, 1.096, 14.42], [2.95, 8.216, 5.529], [3.131, 1.305, 16.723], [3.954, 6.67, 8.954], [9.493, 9.754, 11.991], [9.02, 4.946, 13.495], [7.539, 0.433, 5.483], [5.524, 9.154, 5.454], [1.426, 7.22, 12.033], [8.316, 4.594, 7.895], [8.914, 0.415, 11.088], [4.426, 3.384, 8.777], [2.92, 1.258, 14.171], [7.243, 4.471, 9.075], [1.936, 2.288, 10.539], [0.412, 2.685, 6.794], [1.203, 8.597, 7.44], [1.874, 0.763, 8.418], [1.94, 2.366, 6.378], [7.205, 5.736, 10.137], [6.906, 5.729, 11.745], [10.326, 4.081, 6.229], [7.068, 9.426, 5.924], [8.041, 10.284, 8.524], [0.317, 2.795, 8.423], [5.192, 8.584, 10.267], [10.369, 2.046, 17.02], [9.375, 7.399, 7.474], [2.1, 6.208, 7.023], [9.219, 7.242, 5.857], [4.06, 9.236, 6.184], [2.875, 1.327, 7.228], [10.461, 5.284, 14.067], [3.12, 4.274, 8.448], [8.546, 5.795, 5.532], [7.906, 3.124, 11.57], [6.107, 9.389, 12.715], [1.636, 7.568, 6.25], [5.697, 6.737, 12.097], [5.764, 4.244, 8.424], [7.823, 3.242, 9.974], [3.355, 2.4, 11.348], [8.265, 1.59, 6.36], [4.028, 8.264, 9.199], [1.41, 7.557, 10.423], [4.471, 3.052, 10.333], [7.791, 10.267, 10.084], [0.289, 7.352, 5.324], [3.415, 0.221, 6.185], [8.182, 6.134, 12.711], [2.589, 8.571, 9.934], [9.588, 9.929, 8.188], [6.667, 4.11, 12.116], [3.82, 9.233, 15.069], [9.18, 3.772, 12.366], [7.849, 1.303, 7.938], [10.303, 8.498, 8.238], [2.657, 5.803, 8.498], [1.583, 6.081, 9.693], [7.112, 9.356, 7.556], [8.732, 4.411, 6.351], [4.313, 8.902, 7.735], [8.168, 8.371, 5.323], [0.931, 1.677, 9.442], [3.126, 3.448, 12.56], [0.026, 8.117, 9.803], [4.19, 2.051, 7.874], [7.878, 3.098, 5.858], [4.474, 0.112, 13.477], [6.003, 0.154, 17.102], [0.74, 6.406, 19.042], [3.996, 1.0, 11.776], [0.722, 4.223, 22.676], [0.98, 7.363, 15.504], [4.223, 4.224, 22.676], [0.722, 9.472, 22.677], [9.474, 1.814, 20.667], [4.12, 0.539, 18.97], [9.926, 9.002, 17.968], [7.723, 9.471, 22.676], [0.89, 5.235, 15.912], [2.329, 8.043, 13.88], [6.004, 1.757, 18.504], [4.224, 9.472, 22.676], [7.992, 9.981, 17.459], [5.974, 9.789, 20.857], [5.971, 1.816, 20.667], [9.474, 9.789, 20.856], [7.563, 0.558, 19.117], [9.946, 3.602, 16.667], [2.878, 2.127, 18.606], [2.472, 8.322, 22.247], [4.22, 7.032, 22.614], [7.483, 8.201, 18.349], [9.474, 3.072, 22.249], [8.842, 9.129, 15.725], [4.224, 5.657, 21.146], [7.725, 4.222, 22.677], [7.726, 7.03, 22.617], [4.224, 1.782, 22.624], [9.42, 7.182, 18.558], [2.473, 4.541, 20.858], [1.13, 9.532, 14.266], [6.278, 5.798, 16.721], [9.474, 4.536, 20.854], [5.974, 3.072, 22.25], [9.474, 8.321, 22.248], [9.096, 1.097, 17.061], [0.723, 7.03, 22.621], [4.225, 0.41, 21.151], [2.467, 7.068, 20.663], [2.162, 8.983, 17.433], [0.724, 1.781, 22.622], [0.737, 1.218, 15.833], [4.037, 9.857, 16.953], [0.468, 9.171, 16.096], [2.475, 1.819, 20.669], [4.482, 3.15, 18.524], [8.059, 4.661, 16.958], [2.473, 3.074, 22.251], [7.118, 3.045, 17.496], [2.41, 5.749, 17.101], [2.607, 7.106, 18.449], [5.974, 4.539, 20.859], [5.974, 7.065, 20.665], [5.973, 6.838, 18.506], [9.589, 6.065, 16.877], [8.035, 4.434, 14.782], [7.803, 5.677, 18.876], [7.724, 0.407, 21.149], [0.723, 5.659, 21.147], [4.576, 8.126, 17.826], [1.973, 3.478, 15.582], [7.723, 1.78, 22.619], [0.725, 0.409, 21.15], [0.875, 2.099, 18.295], [7.726, 5.656, 21.147], [9.476, 7.064, 20.665], [5.973, 8.322, 22.247], [2.474, 9.793, 20.86], [8.67, 9.373, 13.744], [4.22, 5.97, 19.095], [3.767, 8.606, 12.53], [2.128, 5.149, 12.258], [4.636, 5.863, 15.496], [6.865, 2.726, 14.597], [3.016, 6.159, 14.38], [8.038, 1.555, 11.921]]}, "structure_after_r2SCAN": {"cell_angstrom": [10.5, 10.5, 28.0], "elements": "Si O Si O O O O O O Si O O O O Si Si O Si O Si O O O O Si O Si Si O O Si O O Si Si Si O O O Si O Si O O O Si Si Si Si O O O O O O O O O O O Si Si O O Si O O Si O O O O Hf O O O O O O O O O O O Hf Hf Hf O Hf O O O O O Hf Hf O O Hf O Hf O O O Hf O O O O Hf Hf O O Hf O O O O Hf Hf O O Hf Hf O O Hf O O Hf O O O Hf Hf O O O Hf O Hf O Hf O Hg O O Hg Hg Hg O O", "tags": "11101010110010101110000110000110000010011010110111100110111000100001110011112122211211121222111221212222121122212221211121121112211112211221222211111111", "positions_angstrom": [[5.281, 8.324, 11.886], [10.168, 1.06, 10.264], [2.3, 1.878, 15.495], [9.895, 1.526, 6.251], [5.904, 1.085, 14.456], [2.95, 8.216, 5.529], [3.206, 1.267, 16.79], [3.954, 6.67, 8.954], [9.482, 9.747, 11.988], [9.054, 4.932, 13.522], [7.539, 0.433, 5.483], [5.524, 9.154, 5.454], [1.466, 7.201, 12.043], [8.316, 4.594, 7.895], [8.911, 0.418, 11.087], [4.426, 3.384, 8.777], [3.0, 1.248, 14.24], [7.248, 4.469, 9.08], [1.946, 2.258, 10.548], [0.412, 2.685, 6.794], [1.203, 8.597, 7.44], [1.874, 0.763, 8.418], [1.94, 2.366, 6.378], [7.227, 5.73, 10.146], [6.94, 5.729, 11.758], [10.326, 4.081, 6.229], [7.068, 9.426, 5.924], [8.041, 10.284, 8.524], [0.317, 2.795, 8.423], [5.196, 8.583, 10.271], [10.446, 2.018, 17.074], [9.375, 7.399, 7.474], [2.1, 6.208, 7.023], [9.219, 7.242, 5.857], [4.06, 9.236, 6.184], [2.875, 1.327, 7.228], [10.49, 5.277, 14.109], [3.12, 4.274, 8.448], [8.546, 5.795, 5.532], [7.929, 3.127, 11.579], [6.13, 9.403, 12.7], [1.636, 7.568, 6.25], [5.736, 6.745, 12.103], [5.764, 4.244, 8.424], [7.83, 3.243, 9.984], [3.363, 2.39, 11.355], [8.265, 1.59, 6.36], [4.034, 8.263, 9.201], [1.416, 7.55, 10.427], [4.468, 3.046, 10.335], [7.79, 10.268, 10.085], [0.289, 7.352, 5.324], [3.415, 0.221, 6.185], [8.217, 6.117, 12.735], [2.597, 8.564, 9.942], [9.588, 9.929, 8.188], [6.695, 4.112, 12.132], [3.875, 9.214, 15.117], [9.205, 3.759, 12.391], [7.849, 1.303, 7.938], [10.303, 8.498, 8.238], [2.657, 5.803, 8.498], [1.58, 6.083, 9.685], [7.112, 9.356, 7.556], [8.732, 4.411, 6.351], [4.313, 8.902, 7.735], [8.168, 8.371, 5.323], [0.932, 1.675, 9.442], [3.12, 3.441, 12.565], [0.033, 8.119, 9.806], [4.19, 2.051, 7.874], [7.878, 3.098, 5.858], [4.526, 0.108, 13.504], [6.079, 0.118, 17.16], [0.814, 6.351, 19.109], [4.018, 1.003, 11.817], [0.793, 4.179, 22.745], [1.028, 7.363, 15.572], [4.294, 4.18, 22.745], [0.794, 9.428, 22.746], [9.546, 1.77, 20.736], [4.19, 0.489, 19.035], [9.992, 8.925, 18.024], [7.794, 9.427, 22.745], [0.95, 5.219, 15.942], [2.376, 8.021, 13.929], [6.085, 1.709, 18.564], [4.295, 9.428, 22.745], [8.068, 9.929, 17.528], [6.045, 9.745, 20.926], [6.042, 1.772, 20.736], [9.545, 9.745, 20.925], [7.636, 0.505, 19.18], [10.003, 3.558, 16.691], [2.956, 2.086, 18.678], [2.543, 8.278, 22.316], [4.291, 6.988, 22.683], [7.551, 8.143, 18.397], [9.545, 3.028, 22.318], [8.927, 9.135, 15.77], [4.295, 5.613, 21.215], [7.796, 4.178, 22.746], [7.797, 6.986, 22.686], [4.296, 1.738, 22.692], [9.487, 7.111, 18.621], [2.544, 4.497, 20.927], [1.181, 9.506, 14.31], [6.311, 5.733, 16.769], [9.545, 4.492, 20.923], [6.045, 3.028, 22.319], [9.545, 8.277, 22.317], [9.199, 1.036, 17.148], [0.794, 6.986, 22.69], [4.296, 0.366, 21.22], [2.538, 7.024, 20.732], [2.238, 8.962, 17.513], [0.795, 1.737, 22.691], [0.821, 1.195, 15.892], [4.113, 9.815, 17.008], [0.551, 9.174, 16.174], [2.546, 1.775, 20.738], [4.563, 3.097, 18.591], [8.116, 4.614, 16.996], [2.544, 3.03, 22.32], [7.207, 2.993, 17.558], [2.465, 5.756, 17.143], [2.68, 7.074, 18.517], [6.046, 4.495, 20.928], [6.045, 7.021, 20.734], [6.037, 6.782, 18.557], [9.656, 6.013, 16.933], [8.081, 4.411, 14.817], [7.868, 5.622, 18.926], [7.796, 0.363, 21.218], [0.794, 5.615, 21.216], [4.651, 8.076, 17.86], [2.057, 3.465, 15.656], [7.794, 1.736, 22.688], [0.796, 0.365, 21.219], [0.952, 2.088, 18.348], [7.797, 5.612, 21.216], [9.548, 7.02, 20.734], [6.044, 8.278, 22.316], [2.546, 9.749, 20.928], [8.843, 9.44, 13.81], [4.283, 5.937, 19.161], [3.798, 8.579, 12.566], [2.194, 5.168, 12.262], [4.634, 5.811, 15.58], [6.945, 2.695, 14.627], [3.016, 6.118, 14.448], [8.049, 1.556, 11.925]]}, "run_times": ["melt and quench of 2 cells with the learned potential PET-MAD, 64 runs (152 atoms): 1,968 to 5,319 s each on 4 vCPUs (AMD EPYC, Intel Xeon).", "r²SCAN relaxation, 122 runs (152 atoms): 125 to 1,780 s each on 16 vCPUs (AMD EPYC, Intel Xeon).", "HSE06 single point, 4 runs (152 atoms): 335 to 426 s each on 16 vCPUs (AMD EPYC)."]}